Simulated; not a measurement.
{"formula": "CoNiP6", "space_group": "C2/m", "property": "orbital make-up of the electronic states", "method": {"name": "r²SCAN, with Löwdin's projections of the states", "program": "our DFT code", "known_error": "In our tests on 61 crystals, our DFT code and VASP agreed within 0.05 eV on a centre and 1 point on a share nine times in ten, but another choice of orbitals often changes a share by 10 to 60% of itself, and typically moves a centre by 0.1 eV, or by 0.3 for an early metal's d and 0.7 for a metal's p."}, "notes": ["Our DFT code projects the states on free atoms' orbitals, made orthogonal by Löwdin's method, and our own script averages over energy, so counts and shares are approximate.", "A shell's centre is the mean energy of the middle 80% of its filled states, over all its element's atoms, and its marks are the means around their 10% and 90% points. Its count includes its share of the bonds, so a formally empty shell has one too.", "Energies are from the Fermi level, and states are counted down to −12 eV, or −17 for P 3p. A shell may have gaps between its marks, so its centre is a mean and needn't be a level. Weight in a distant band can pull a mark far out, and the centre too.", "Densities of states are of both spins, and are converged to about 5%, except beside narrow peaks and in dips. Those at the Fermi level are averaged over about 0.1 eV, so beside a steep edge they take in its tail.", "The rest of the states lies in shells that aren't named, such as most elements' outer s, or in no orbital, as between the atoms. Most metals' empty p shells aren't projected on, so their neighbours' counts and shares take in part of that weight.", "The remaining notes are on the crystal's structure and ground state.", "r²SCAN puts the magnetic metals Cr, Fe and Co too low in energy beside many of their compounds, so one that has been made can seem unstable, most of all where that element is among its competing phases."], "structure": {"cell": {"a": 10.921, "b": 7.734, "c": 7.74, "beta": 134.79}, "sites": [["Co", "4e", 0.25, 0.25, 0], ["Ni", "4f", 0.25, 0.25, 0.5], ["P", "4i", 0.1455, 0, 0.2897], ["P", "4i", 0.1509, 0, 0.0062], ["P", "8j", 0.0042, 0.3561, 0.8562], ["P", "8j", 0.1441, 0.1481, 0.6481]], "relaxed_in": "r²SCAN", "starting_structure": "a calculated one from the Alexandria database"}, "values": {"filled_shells": {"Co 3d": {"electrons_per_atom": 7.9, "centre_eV": -3.01, "lower_mark_eV": -5.3, "upper_mark_eV": -1.9}, "Ni 3d": {"electrons_per_atom": 8.7, "centre_eV": -3.64, "lower_mark_eV": -5.5, "upper_mark_eV": -2.4}, "P 3p": {"electrons_per_atom": 3.4, "centre_eV": -5.09, "lower_mark_eV": -10.5, "upper_mark_eV": -2.1}}, "states_at_the_fermi_level_per_eV_per_atom": 0.46, "mean_states_per_eV_per_atom_in_ranges_from_the_fermi_level": {"−1.5 to 0 eV": 0.14, "−0.3 to 0 eV": 0.36, "0 to 0.3 eV": 0.4, "0 to 1.5 eV": 0.39}, "shares_at_the_fermi_level_percent": {"P 3p": 40, "Ni 3d": 24, "Co 3d": 18, "the rest": 19}, "states_at_the_fermi_level_per_eV_per_atom_of_its_element": {"Co 3d": 0.65, "Ni 3d": 0.87, "P 3p": 0.24}}, "ground_state": {"method": "r²SCAN", "program": "our DFT code", "energy_above_hull_meV_per_atom": 16, "magnetic_order": "none"}, "notes_on_the_results": {"notes": ["Within 1.5 eV of the Fermi level the density of states, per eV and atom and averaged over about 0.1 eV, is highest (0.47) at +0.50 eV. Within 1.5 eV of the Fermi level it is lowest (0.021) at −0.60 eV."]}, "run_times": {"this_property": ["Our DFT code, r²SCAN single point with density of states (16 atoms, 7×7×7 k-mesh, 12×12×12 k-mesh for the density of states): 53 s on 16 vCPUs (AMD EPYC)."]}}